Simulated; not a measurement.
{"formula": "Y2CoF8", "space_group": "C2/m", "property": "magnetic ordering temperature, exchange couplings and magnons", "method": {"name": "r²SCAN+U (U = 2.3 eV on Co) fit to collinear orders' energies, with a classical Monte Carlo", "program": "The DFT code and UppASD 6.0.2", "known_error": "On oxides and fluorides with a U it was mostly too low, and came within a quarter of the measured ordering temperature for 7 of 9 in our first test but only 1 of 11 in a second, where it gave 0.1 to 2 times the measured one, and it was far too high for a ferromagnetic iodide."}, "notes": ["These values belong to the calculated collinear order, which may well not be the real one, and another order would have others.", "The couplings are from the energies of collinear orders, with the relaxed crystal held. 10 runs were made, in cells of up to 22 atoms. The k-meshes have 32 to 45 points.", "The model leaves out anisotropy, which can hold a collinear order against a small gain.", "The Curie–Weiss temperature is much rougher than an ordering temperature, and can have the wrong sign where couplings compete.", "A coupling's neighbours are the number of such pairs that an atom of its first site has, on average.", "With the same couplings, quantum spins S would have mean-field and Curie–Weiss temperatures (S + 1)/S times as large as these classical ones.", "With a U the couplings and magnons may still be too strong. Classical spins order too low, which can hide that in the temperature.", "The remaining notes are on the crystal's structure and ground state.", "In our tests on five chlorides and bromides, the gap in r²SCAN with a U was up to 1.5 eV too narrow. We have tested no fluoride, whose gap may be several eV too narrow.", "r²SCAN+U can choose the wrong magnetic order, or give one to a crystal that really has none."], "caution": "Some of these results are doubtful; see the notes after them.", "structure": {"cell": {"a": 9.498, "b": 7.041, "c": 4.569, "beta": 108.36}, "sites": [["Y", "4i", 0.3248, 0, 0.6161], ["Co", "2a", 0, 0, 0], ["F", "4i", 0.1326, 0, 0.7529], ["F", "4i", 0.4213, 0, 0.2024], ["F", "8j", 0.1504, 0.1927, 0.2656]], "relaxed_in": "r²SCAN+U (U = 2.3 eV on Co)", "starting_structure": "a calculated one from the Alexandria database"}, "values": {"curie_temperature_K": null, "mean_field_temperature_K": null, "curie_weiss_temperature_K": -1.4, "model_keeps_the_order": false, "magnon_bandwidth_meV": null, "mean_spins_with_what_they_induce_μB": {"Co": 3.0}, "chief_couplings": [{"pair": "Co–Co", "distance_Å": 4.57, "neighbours": 2, "J_meV": -0.01}, {"pair": "Co–Co", "distance_Å": 5.91, "neighbours": 4, "J_meV": -0.01}, {"pair": "Co–Co", "distance_Å": 6.49, "neighbours": 4, "J_meV": -0.05}, {"pair": "Co–Co", "distance_Å": 7.04, "neighbours": 2, "J_meV": -0.05}, {"pair": "Co–Co", "distance_Å": 8.39, "neighbours": 4, "J_meV": 0.0}]}, "ground_state": {"method": "r²SCAN+U", "program": "dft", "energy_above_hull_meV_per_atom": 52, "magnetic_order": "ferromagnetic", "kind_of_order_is_decided_in_this_method": false}, "notes_on_the_results": {"notes": ["They are fitted to E = −Σ J e·e over pairs of unit vectors, so a positive J favours parallel spins. There are 5 couplings, out to 8.4 Å, which take in those of longer bonds. The fit has no separate term for one bond within that reach. They have as many terms as there are energies, so nothing tests the fit. One of the orders lies 0.24 meV per spin below the calculated order.", "All of one atom's couplings add up to: Co −0.36 meV.", "Cooled in UppASD, the model ends in a spiral with a period of about 7.9 Å, 0.26 meV per spin below this order. In that state the Co–Co pairs at 6.49 Å that are parallel in this order have a mean cosine of −0.42, and the Co–Co pairs at 7.04 Å that are parallel in this order have a mean cosine of −0.65.", "In a classical Monte Carlo (UppASD) the cooled state orders at 0.28 K, against 0.65 K in mean field. Since that state isn't the collinear order that was calculated, neither of its temperatures is given as a value.", "The remaining notes are on the crystal's structure and ground state.", "The magnetic order is undecided, since the lowest states are too close to rank with confidence.", "The gap depends on the order: in r²SCAN+U and on the same k-points, another state, with opposed spins and no net moment, has a gap that is 0.06 eV wider."]}, "run_times": {"this_property": ["r²SCAN+U single point, 8 runs (22 atoms, spin-polarised): from 9 s (45 k-points) to 21 s (40 k-points) on 16 vCPUs (AMD EPYC), summing to 98 s.", "r²SCAN+U single point, 2 runs (22 atoms, 32 k-points, spin-polarised): 32 to 33 s each on 4 vCPUs (AMD EPYC).", "UppASD, classical Heisenberg Monte Carlo temperature scan with the model's ground state (1 spin and 8 couplings per cell, supercells of some thousands of spins): 36 s on 16 vCPUs (AMD EPYC).", "Together these used 40 vCPU-minutes."]}}